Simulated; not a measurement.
{"formula": "TaNbSn", "space_group": "I4mm", "property": "electric field gradients and quadrupole couplings", "method": {"name": "r²SCAN", "program": "dft", "known_error": "In our tests on 74 crystals, 83 quadrupole couplings of various elements lay typically 10% from the measured ones, and within 25% four times in five, though small ones can be far off."}, "notes": ["The gradients are for atoms at rest. Vzz is the tensor's principal value of largest size. A coupling is the size of eQVzz/h, for the isotope's tabulated quadrupole moment Q (Stone, IAEA, INDC(NDS)-0833, 2021).", "Spin–orbit coupling is left out, which can move the gradients at and beside Ta and Sn. In our tests it moved some heavy elements' by next to nothing, and Bi's in Bi₂Se₃ by over half."], "caution": "Some of these results are doubtful; see the notes after them.", "structure": {"cell": {"a": 3.547, "c": 9.087}, "sites": [["Ta", "2a", 0, 0, 0], ["Nb", "2a", 0, 0, 0.3471], ["Sn", "2a", 0, 0, 0.6738]], "relaxed_in": "r²SCAN", "starting_structure": "a calculated one from the Alexandria database"}, "values": {"sites": {"Ta": {"Vzz_1e21_V_per_m2": -12.1, "asymmetry": 0.0, "isotope": "181Ta", "quadrupole_coupling_size_MHz": 928, "highest_NQR_line_MHz": 199}, "Nb": {"Vzz_1e21_V_per_m2": -4.98, "asymmetry": 0.0, "Vzz_axis": "along c (along its bonds to Sn and Ta)", "isotope": "93Nb", "quadrupole_coupling_size_MHz": 38.5, "highest_NQR_line_MHz": 6.42}, "Sn": {"Vzz_1e21_V_per_m2": -6.15, "asymmetry": 0.0}}}, "ground_state": {"method": "r²SCAN", "program": "dft", "energy_above_hull_meV_per_atom": 34, "magnetic_order": "none"}, "notes_on_the_results": {"notes": ["By Löwdin's projections, Nb's d orbitals hold 4.47 electrons, and dxy + dx²−y² − (dxz + dyz)/2 − dz² is −0.09, with z along the axis of Vzz. These counts move charge from anions to cations, so they compare only between sites with like neighbours, and to about 0.03 electron. A positive imbalance makes Vzz more positive, but uneven p orbitals, which aren't counted, often outweigh it.", "At Ta and Sn, a coarser mesh of k-points may change the gradient by up to a quarter, or by 0.04 × 10²¹ V/m² where it is small."]}, "run_times": {"this_property": ["r²SCAN single point with electric field gradients (3 atoms, 18,432 k-points): 17 s on 16 vCPUs (AMD EPYC).", "r²SCAN single point with electric field gradients (3 atoms, 6,912 k-points): 24 s on 4 vCPUs (AMD EPYC).", "r²SCAN single point (3 atoms, 4,000 k-points): 20 s on 4 vCPUs (AMD EPYC).", "Together these used 7.5 vCPU-minutes."]}}